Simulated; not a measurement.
{"formula": "BaIr4In2Sn4", "space_group": "I-42m", "property": "refractive index and optical absorption", "method": {"name": "r²SCAN with spin–orbit coupling, by independent particles, with the shift that would give HSE06's gap without the coupling, and without excitons, local fields or phonons", "program": "dft", "known_error": "In our tests it missed 15 measured gaps of compounds of Tl, Pb or Bi by 0.4 eV on average, mostly too low, and eight refractive indices were 4% too high."}, "notes": ["Each transition is smeared by 0.1 eV, which limits how well an onset is placed.", "The onsets share the error of HSE06's gap. In our tests on nine compounds of Pd, Pt or Ir without moments, none an oxide, fluoride or chloride, HSE06 missed the measured gap by 0.3 eV on average, either way.", "The remaining notes are on the crystal's structure and ground state.", "In an intermetallic compound, boride, carbide or silicide of a transition metal, the gap in r²SCAN can be too wide as well as too narrow.", "With spin–orbit coupling a gap in r²SCAN is usually too narrow, so it needn't be nearer the real one than the gap without."], "values": {"refractive_index_at_long_wavelengths": 4.79, "electronic_permittivity": 23.0, "refractive_index_at_589_nm": 4.89, "refractive_index_at_589_nm_by_polarisation": {"across c": 4.75, "along c": 5.18}, "birefringence_at_long_wavelengths": 0.265, "birefringence_at_589_nm": 0.438, "abbe_number": null, "onset_of_direct_absorption_at_1_per_μm_eV": 0.44, "onset_above_band_gap_eV": 0.26, "onset_of_direct_absorption_at_10_per_μm_eV": 1.06, "direct_absorption_at_589_nm_per_μm": 34, "efficiency_of_an_ideal_solar_cell_0.5_μm_thick_by_direct_absorption_percent": 1.0}, "structure": {"cell": {"a": 7.13, "c": 9.623}, "sites": [["Ba", "2a", 0, 0, 0], ["Ir", "8i", 0.1635, 0.1635, 0.4125], ["In", "4c", 0, 0.5, 0], ["Sn", "8i", 0.1822, 0.1822, 0.698]], "relaxed_in": "r²SCAN", "starting_structure": "a calculated one, made by putting other elements into a structure from the Materials Project or the Crystallography Open Database and relaxing it with the learned potential PET-OMat"}, "ground_state": {"method": "r²SCAN", "program": "dft", "energy_above_hull_meV_per_atom": 0, "magnetic_order": "none"}, "notes_on_the_results": {"notes": ["Every transition is moved up by 0.17 eV, which without the coupling would make the least direct gap 0.58 eV, as in HSE06. The coupling narrows r²SCAN's least direct gap by 0.14 eV, to 0.27 eV, which the shift makes 0.44 eV. It narrows r²SCAN's band gap by 0.22 eV, and the same change turns the 0.40 eV in HSE06 into 0.18 eV.", "All polarisations reach 1 per μm together, at 0.44 eV.", "Up to 7 eV, the mean ε₂, smoothed by 0.1 eV, has a peak of 23 at 2.7 eV.", "Light of 589 nm lies above the direct gap, so the index there is the real part of a complex one, which we haven't tested and which can change fast with the wavelength. The mean index doesn't rise from 656 nm to 486, where it is 4.76 and 4.63, so it has no Abbe number.", "Sunlight (AM1.5G) offers 69.0 mA/cm² above the band gap of 0.18 eV, of which a film 500 nm thick on a mirror, with no reflection at its front, absorbs 66.5 by direct transitions. With only the radiative loss of a perfect absorber with that gap, a film's efficiency would be 1.0%.", "Without the coupling, by the same functional and shift, absorption would reach 1 per μm at 0.63 eV, which is 0.23 eV above its band gap of 0.40 eV; the spread between polarisations would be 0.14 eV; at 589 nm the absorption would be 36 per μm and the index 4.95; a film's efficiency would be 8.8%.", "The remaining notes are on the crystal's structure and ground state.", "Spin–orbit coupling takes the ground state's density of states at the Fermi level from 0.00 to 0.03 per eV per atom."]}, "run_times": {"this_property": ["r²SCAN single point (11 atoms, 75 k-points): 11 s on 4 vCPUs (AMD EPYC).", "HSE06 single point with band energies, 3 runs (11 atoms, 75 k-points): from 42 s (bands at 7 k-points) to 62 s (bands at 17 k-points) on 16 vCPUs (AMD EPYC), summing to 2.6 min.", "r²SCAN+SOC single point with band energies (11 atoms, 75 k-points, with a search for the band edges over many further k-points): 20 s on 16 vCPUs (AMD EPYC).", "r²SCAN+SOC ground state and band symmetries (11 atoms, 4×4×4 k-mesh): 54 s on 16 vCPUs (AMD EPYC).", "r²SCAN+SOC single point with independent-particle optics (11 atoms, 6×6×6 k-mesh, 18×18×18 k-mesh for the optics, 304 bands): 11 min on 16 vCPUs (AMD EPYC).", "r²SCAN single point with independent-particle optics (11 atoms, 6×6×6 k-mesh, 18×18×18 k-mesh for the optics, 152 bands): 2.2 min on 16 vCPUs (AMD EPYC).", "r²SCAN single point with independent-particle optics (11 atoms, 5×5×5 k-mesh, 152 bands, k·p interpolation between the k-points): 91 s on 4 vCPUs (AMD EPYC).", "Together these used 4.7 vCPU-hours."]}}